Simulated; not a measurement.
{"formula": "K2AuBr7", "space_group": "I4/mmm", "property": "effective masses", "method": {"name": "r²SCAN+rVV10 without spin–orbit coupling or phonons, as the bare bands' conductivity masses, averaged over each edge's carriers at 300 K", "program": "The DFT code and BoltzTraP2 26.3.1", "known_error": "We have no test on the edges of a gap that may lie between d levels, whose masses depend strongly on the functional."}, "notes": ["A carrier's mass is the harmonic mean over directions.", "The distance to the next band is the least at one k-point, among the states within 0.1 eV of the edge.", "Values are capped at 50 mₑ. A heavier mass is only rough, and the interpolation's noise can make it far too light.", "Coordinates of k are in the reciprocal axes of the conventional cell.", "The remaining notes are on the crystal's structure and ground state.", "In our tests on compounds of Rh, Ir, Pd, Pt or Au with oxygen or a halogen, the gap in r²SCAN+rVV10 was typically 30 to 50% narrower than HSE06's, which may itself be too wide."], "values": {"electron_mass_mₑ": 0.32, "electron_masses_by_direction_mₑ": {"in the ab plane": 0.21, "along c": "over 50"}, "electron_density_of_states_mass_mₑ": 1.3, "effective_density_of_conduction_states_at_300_K_per_cm3": 3.9e+19, "conduction_bottom_at": "zone-boundary point k = (0.5, 0.5, 0.5)", "distance_to_the_next_conduction_band_eV": 0.68, "hole_mass_mₑ": 0.4, "hole_masses_by_direction_mₑ": {"in the ab plane": 2.3, "along c": 0.15}, "hole_density_of_states_mass_mₑ": 3.4, "effective_density_of_valence_states_at_300_K_per_cm3": 1.6e+20, "valence_top_at": "near k = (0.56, 0, 0)", "distance_to_the_next_valence_band_eV": 0.0}, "structure": {"cell": {"a": 7.899, "c": 11.1}, "sites": [["K", "4d", 0, 0.5, 0.25], ["Au", "2a", 0, 0, 0], ["Br", "2b", 0, 0, 0.5], ["Br", "4e", 0, 0, 0.2705], ["Br", "8h", 0.2204, 0.2204, 0]], "relaxed_in": "r²SCAN+rVV10", "starting_structure": "a calculated one from the Alexandria database"}, "ground_state": {"method": "r²SCAN+rVV10", "program": "dft", "energy_above_hull_meV_per_atom": 72, "magnetic_order": "none"}, "notes_on_the_results": {"notes": ["Electrons, whose edge lies at the zone-boundary point k = (0.5, 0.5, 0.5): 0.21 mₑ in the ab plane and 5400 along c, with a harmonic mean of 0.32. Their density-of-states mass, with all bands and valleys, is 1.34 mₑ. At the edge's own wavevector, the next band lies 1.40 eV higher. Among the states within 0.1 eV of the edge, that vertical distance falls to about 0.68 eV."]}, "run_times": {"this_property": ["r²SCAN+rVV10 single point with band energies, 2 runs (10 atoms, 3×3×3 k-mesh): 11 s (bands at 1 k-point) and 15 s (bands at 22 k-points) on 4 vCPUs (Intel Xeon).", "r²SCAN+rVV10 single point with band energies, 5 runs (10 atoms, 3×3×3 k-mesh): from 11 s (bands at 128 k-points) to 27 s (bands at 320 k-points) on 16 vCPUs (Intel Xeon), summing to 79 s.", "BoltzTraP2, band interpolation and Boltzmann transport (10 atoms, 5 bands, 609 irreducible k-points): 9 s on 4 vCPUs (Intel Xeon).", "Together these used 23 vCPU-minutes."]}}